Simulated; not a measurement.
{"formula": "Cs4NaAu3", "space_group": "Pmm2", "property": "electric field gradients and quadrupole couplings", "method": {"name": "r²SCAN", "program": "dft", "known_error": "These runs use's own PAW data, which differ from the ground state's."}, "notes": ["The gradients are for atoms at rest. Vzz is the tensor's principal value of largest size. A coupling is the size of eQVzz/h, for the isotope's tabulated quadrupole moment Q (Stone, IAEA, INDC(NDS)-0833, 2021). A site's number counts its element's sites in the structure's order.", "Spin–orbit coupling is left out, which can move the gradients at and beside Au. In our tests it moved some heavy elements' by next to nothing, and Bi's in Bi₂Se₃ by over half."], "caution": "Some of these results are doubtful; see the notes after them.", "values": {"sites": {"Cs1": {"Vzz_1e21_V_per_m2": -6.39, "asymmetry": 0.54, "isotope": "133Cs", "quadrupole_coupling_size_MHz": 0.53, "highest_NQR_line_MHz": 0.11}, "Cs2": {"Vzz_1e21_V_per_m2": -2.31, "asymmetry": 0.79, "isotope": "133Cs", "quadrupole_coupling_size_MHz": 0.192, "highest_NQR_line_MHz": 0.038}, "Cs3": {"Vzz_1e21_V_per_m2": -5.06, "asymmetry": 0.28, "isotope": "133Cs", "quadrupole_coupling_size_MHz": 0.42, "highest_NQR_line_MHz": 0.089}, "Cs4": {"Vzz_1e21_V_per_m2": -2.97, "asymmetry": 0.77, "isotope": "133Cs", "quadrupole_coupling_size_MHz": 0.246, "highest_NQR_line_MHz": 0.049}, "Na": {"Vzz_1e21_V_per_m2": 0.89, "asymmetry": 0.77, "isotope": "23Na", "quadrupole_coupling_size_MHz": 2.23, "highest_NQR_line_MHz": 1.22}, "Au1": {"Vzz_1e21_V_per_m2": 15.9, "asymmetry": 0.83, "Vzz_axis": "along b", "isotope": "197Au", "quadrupole_coupling_size_MHz": 210, "highest_NQR_line_MHz": 116}, "Au2": {"Vzz_1e21_V_per_m2": -9.32, "asymmetry": 0.78, "Vzz_axis": "along a", "isotope": "197Au", "quadrupole_coupling_size_MHz": 123, "highest_NQR_line_MHz": 67.6}, "Au3": {"Vzz_1e21_V_per_m2": 16.1, "asymmetry": 0.71, "Vzz_axis": "along b", "isotope": "197Au", "quadrupole_coupling_size_MHz": 213, "highest_NQR_line_MHz": 115}}}, "structure": {"cell": {"a": 5.14, "b": 5.19, "c": 13.53}, "sites": [["Cs", "1a", 0, 0, 0], ["Cs", "1b", 0, 0.5, 0.4461], ["Cs", "1c", 0.5, 0, 0.2499], ["Cs", "1d", 0.5, 0.5, 0.7777], ["Na", "1a", 0, 0, 0.6497], ["Au", "1b", 0, 0.5, 0.1789], ["Au", "1c", 0.5, 0, 0.539], ["Au", "1d", 0.5, 0.5, 0.0653]], "relaxed_in": "r²SCAN", "starting_structure": "a calculated one from the Alexandria database"}, "ground_state": {"method": "r²SCAN", "program": "dft", "energy_above_hull_meV_per_atom": 43, "magnetic_order": "none"}, "notes_on_the_results": {"notes": ["By Löwdin's projections in the DFT code, Au1's d orbitals hold 9.80 electrons, and dxy + dx²−y² − (dxz + dyz)/2 − dz² is 0.00, with z along the axis of Vzz; Au2's d orbitals hold 9.86 electrons, and dxy + dx²−y² − (dxz + dyz)/2 − dz² is 0.00, with z along the axis of Vzz; Au3's d orbitals hold 9.80 electrons, and dxy + dx²−y² − (dxz + dyz)/2 − dz² is 0.00, with z along the axis of Vzz. These counts move charge from anions to cations, so they compare only between sites with like neighbours, and to about 0.03 electron. A positive imbalance makes Vzz more positive, but uneven p orbitals, which aren't counted, often outweigh it.", "The gradient at Au1, Au2 and Au3 is less sure than the known error says. Those of linear gold(I) were 11 to 38% too small, and those of square-planar gold(III) up to 1.9 mm/s off, most of all where the measured one is near zero.", "At Cs1, Cs2, Cs3, Cs4 and Na, a coarser mesh of k-points may change the gradient by up to a quarter, or by 0.04 × 10²¹ V/m² where it is small.", "Where the asymmetry is near 1, Vzz's sign and axis say little."]}, "run_times": {"this_property": ["r²SCAN single point with electric field gradients (8 atoms, 1,170 k-points): 5.4 min on 4 vCPUs (Intel Xeon).", "r²SCAN single point with electric field gradients on a coarser k-mesh as a check (8 atoms, 528 k-points): 2.3 min on 4 vCPUs (Intel Xeon).", "r²SCAN single point (8 atoms, 240 k-points): 70 s on 4 vCPUs (Intel Xeon).", "Together these used 36 vCPU-minutes."]}}